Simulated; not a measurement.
{"formula": "La4Bi2O9", "space_group": "P1", "property": "band gap", "method": {"name": "HSE06, without phonons or spin–orbit coupling, but for the values that name the coupling", "program": "dft", "known_error": "In our tests on 150 semiconductors to which it gave 1 to 4 eV, HSE06 missed the measured gap by 0.3 eV on average, and was up to about 1 eV too narrow in ionic ones."}, "notes": ["HSE06's band edges were sought on its k-mesh, at points where the ground state's bands lie at or near their edges, and where its own levels pointed to a narrower gap. So a place that symmetry doesn't fix is usually taken from those bands, and is only rough.", "The change that spin–orbit coupling makes to the gap is from HSE06 made self-consistent with it.", "In our tests on 16 gaps under 4 eV, HSE06 with the coupling was 0.2 eV narrower than measured on average, and it can be 1 eV narrower in an ionic crystal.", "Coordinates of k are in the reciprocal axes of the conventional cell."], "caution": "The crystal's structure or ground state is in some doubt; see the notes after the results.", "structure": {"cell": {"a": 5.815, "b": 5.842, "c": 9.325, "alpha": 108.78, "beta": 93.94, "gamma": 92.45}, "sites": [["La", "1a", 0, 0, 0], ["La", "1a", 0.0092, 0.3597, 0.723], ["La", "1a", 0.0465, 0.6783, 0.3611], ["La", "1a", 0.5638, 0.4941, 0.0176], ["Bi", "1a", 0.4609, 0.8434, 0.7441], ["Bi", "1a", 0.6219, 0.0811, 0.3179], ["O", "1a", 0.1668, 0.598, 0.5796], ["O", "1a", 0.2702, 0.1703, 0.8591], ["O", "1a", 0.2928, 0.7077, 0.9003], ["O", "1a", 0.3832, 0.7468, 0.2599], ["O", "1a", 0.7608, 0.6578, 0.844], ["O", "1a", 0.7666, 0.1747, 0.8648], ["O", "1a", 0.8241, 0.8332, 0.1748], ["O", "1a", 0.837, 0.3302, 0.2028], ["O", "1a", 0.8519, 0.0498, 0.4926]], "relaxed_in": "r²SCAN", "starting_structure": "a calculated one from the Materials Project"}, "values": {"band_gap_eV": 3.61, "gap_type": "indirect", "valence_top_at": "zone-boundary point k = (0.5, −0.5, 0.5)", "conduction_bottom_at": "near k = (0.01, −0.45, 0.63)", "least_direct_gap_eV": 3.82, "least_direct_gap_at": "near k = (0.01, 0.52, −0.39)", "band_gap_with_spin_orbit_eV": 3.47, "least_direct_gap_with_spin_orbit_eV": 3.68}, "ground_state": {"method": "r²SCAN", "program": "dft", "energy_above_hull_meV_per_atom": 96, "band_gap_eV": 2.89, "band_gap_with_spin_orbit_eV": 2.76, "magnetic_order": "none"}, "notes_on_the_results": {"notes": ["The remaining notes are on the crystal's structure and ground state.", "The crystal's relaxation moved far from the starting structure."]}, "run_times": {"this_property": ["HSE06 single point with band energies, 2 runs (15 atoms): 28 s (12 k-points, bands at 5 k-points) and 42 s (36 k-points, bands at 3 k-points) on 16 vCPUs (AMD EPYC).", "HSE06+SOC single point with band energies (15 atoms, 12 k-points, bands at 5 k-points): 4.0 min on 16 vCPUs (AMD EPYC).", "Together these used 83 vCPU-minutes."]}}